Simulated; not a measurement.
{"formula": "RbAlTi2O6", "space_group": "C2/c", "property": "refractive index and optical absorption", "method": {"name": "r²SCAN by independent particles, moved to HSE06's gap, without excitons, local fields, phonons or spin–orbit coupling", "program": "dft", "known_error": "In our tests on 54 crystals with direct gaps over 1.2 eV, it missed the refractive index measured below the gap by 3% on average, while Abbe numbers were about a quarter too high, and absorption near the edge was often only half the measured."}, "notes": ["The onsets share the error of HSE06's gap. In our tests on 35 oxides of early transition metals to which it gave over 4 eV, HSE06's gap was always wider than the measured one, mostly an edge of absorption, by 1.0 eV on average.", "Coordinates of k are in the reciprocal axes of the conventional cell.", "The remaining notes are on the crystal's structure and ground state.", "In a wide-gap oxide of Ti, V, Nb, Ta, Mo or W, the gap in r²SCAN is typically 0 to 15% below the measured edge of absorption, by our tests."], "structure": {"cell": {"a": 9.03, "b": 11.839, "c": 6.163, "beta": 111.06}, "sites": [["Rb", "4e", 0, 0.1015, 0.25], ["Al", "4e", 0, 0.7917, 0.25], ["Ti", "8f", 0.1408, 0.419, 0.1451], ["O", "8f", 0.06, 0.2885, 0.0047], ["O", "8f", 0.1244, 0.4659, 0.4362], ["O", "8f", 0.1503, 0.1135, 0.7468]], "relaxed_in": "r²SCAN", "starting_structure": "a calculated one from the Alexandria database"}, "values": {"refractive_index_at_long_wavelengths": 1.81, "electronic_permittivity": 3.29, "refractive_index_at_589_nm": 1.85, "refractive_index_at_589_nm_by_polarisation": {"at 34° from c": 1.81, "along b": 1.87, "at 55° from a": 1.88}, "birefringence_at_long_wavelengths": 0.065, "birefringence_at_589_nm": 0.072, "abbe_number": 30, "onset_of_direct_absorption_at_1_per_μm_eV": 4.91, "onset_above_band_gap_eV": 0.05, "onset_of_direct_absorption_at_10_per_μm_eV": 5.36, "direct_absorption_at_589_nm_per_μm": 0, "efficiency_of_an_ideal_solar_cell_0.5_μm_thick_by_direct_absorption_percent": 0.0}, "ground_state": {"method": "r²SCAN", "program": "dft", "energy_above_hull_meV_per_atom": 65, "magnetic_order": "none"}, "notes_on_the_results": {"notes": ["Every transition is moved up by 1.19 eV, which makes the least direct gap 4.90 eV, as in HSE06. The band gap in HSE06 is 4.86 eV, and without phonons nothing is absorbed between the two.", "The transition across r²SCAN's least direct gap, at the zone-boundary point k = (0, 1, 0), is weak: its Kane energy 2|p|²/m is 0.30 eV, as a mean over polarisations. That is summed over the 2 transitions within about 0.03 eV of the lowest. The first transition at that point whose mean Kane energy is 1 eV or more lies 1.47 eV higher.", "Some polarisation reaches 1 per μm at 4.90 eV, and at 5.11 eV all of them do, a spread of 0.20 eV. The first polarisation lies along b and the last at 29° from c, 90° apart.", "Up to 12 eV, the mean ε₂, smoothed by 0.1 eV, has peaks of 3.7 at 6.5 eV and 4.5 at 9.4 eV."]}, "run_times": {"this_property": ["HSE06 single point with band energies (20 atoms, 3×3×3 k-mesh, bands at 7 k-points): 33 s on 16 vCPUs (Intel Xeon).", "r²SCAN single point with independent-particle optics (20 atoms, 60 k-points, 30-point k-mesh for the optics, 156 bands, k·p interpolation between the k-points): 2.4 min on 4 vCPUs (Intel Xeon).", "r²SCAN single point with independent-particle optics (20 atoms, 60 k-points, 1 k-point for the optics, 57 empty bands): 44 s on 4 vCPUs (Intel Xeon).", "Together these used 21 vCPU-minutes."]}}